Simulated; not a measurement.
{"formula": "GaAl7N8", "space_group": "Cm", "property": "piezoelectric response", "method": {"name": "r²SCAN, from the Berry phases and stresses of strained cells, the Born charges and the vibrations at Γ, at 0 K", "program": "dft", "known_error": "In our tests of r²SCAN on three crystals like wurtzite, d₃₃ was 2 to 20% from the measured one, and a soft crystal's coefficients, or those whose electrons' and atoms' parts largely cancel, can be much further off."}, "notes": ["The coefficients are the independent ones of one domain, in Voigt's notation, with x along a and y in the plane of a and b. e is for a held strain, and d for a free crystal.", "The remaining notes are on the crystal's structure and ground state.", "The gap in r²SCAN is typically 20 to 30% too narrow, by our tests."], "structure": {"cell": {"a": 10.018, "b": 6.231, "c": 7.364, "beta": 132.88}, "sites": [["Ga", "2a", 0, 0, 0], ["Al", "2a", 0.0854, 0, 0.6667], ["Al", "2a", 0.5012, 0, 0.0005], ["Al", "2a", 0.5827, 0, 0.666], ["Al", "4b", 0.2511, 0.2502, 0.5007], ["Al", "4b", 0.3348, 0.2494, 0.1681], ["N", "2a", 0.3109, 0, 0.0007], ["N", "2a", 0.3929, 0, 0.6667], ["N", "2a", 0.8053, 0, 1], ["N", "2a", 0.8928, 0, 0.6602], ["N", "4b", 0.0613, 0.2506, 0.5007], ["N", "4b", 0.1471, 0.2547, 0.1709]], "relaxed_in": "r²SCAN", "starting_structure": "an ordered model of a disordered alloy, made by putting other elements into a structure from the Materials Project or the Crystallography Open Database and relaxing it with the learned potential PET-OMat"}, "values": {"largest_longitudinal_e_C_per_m2": 1.37, "largest_longitudinal_d_pC_per_N": 4.5, "largest_shear_d_pC_per_N": 5.5, "size_of_hydrostatic_d_pC_per_N": 0.7, "largest_longitudinal_g_mV_m_per_N": 50.1, "largest_thickness_coupling_k2_percent": 5.5, "largest_shear_thickness_coupling_k2_percent": 5.3, "largest_clamped_film_e31f_C_per_m2": 0.93, "largest_harvesting_figure_GPa": 10.0, "e_C_per_m2": {"e11": -1.37, "e12": 0.57, "e13": 0.56, "e15": 0.0, "e24": 0.01, "e26": 0.31, "e31": 0.0, "e32": 0.01, "e33": -0.01, "e35": 0.31}, "d_pC_per_N": {"d11": -4.5, "d12": 1.9, "d13": 1.9, "d15": 0.0, "d24": 0.1, "d26": 2.6, "d31": 0.0, "d32": 0.0, "d33": 0.0, "d35": 2.6}, "elastic_constants_GPa": {"C11": 392, "C12": 104, "C13": 104, "C22": 402, "C23": 138, "C33": 402, "C44": 132, "C55": 119, "C66": 119, "C15": -0.1, "C25": -0.7, "C35": 0.5, "C46": -0.8}}, "ground_state": {"method": "r²SCAN", "program": "dft", "energy_above_hull_meV_per_atom": 3, "magnetic_order": "none"}, "notes_on_the_results": {"notes": ["The longitudinal e is largest in size along a, at −1.37 C/m². Of that, +0.48 comes from the electrons with the atoms held, and −1.85 from the atoms' shifts, to which the vibration at 611 cm⁻¹ (67% N and 32% Al, by kinetic energy) gives −1.30.", "A plate's most nearly longitudinal thickness vibration has a coupling k² of up to 5.5%, with the plate's normal along a. Along it, the static permittivity with the cell held is 9.2, and the stiffness against stretching is 392 GPa. A shear thickness vibration's k² is up to 5.3%, with the normal along (x, y, z) = (0.82, 0.52, 0.23). Its motion is along (x, y, z) = (−0.53, 0.78, 0.34), with an e of 0.79 C/m² in size and a stiffness at zero field of 143 GPa. The static permittivity along that normal is 8.8.", "In a film that its substrate holds in the plane, the transverse coefficient e₃₁,f, which is the charge on its faces for a stretch in the plane, is up to 0.93 C/m² in size, with the film's normal along a. With that normal, e₃₁,f is +0.93 C/m² for any stretch in the plane. Of the +0.93, −0.42 comes from the electrons with the atoms held, and +1.35 from the atoms' shifts, to which the vibration at 611 cm⁻¹ (67% N and 32% Al, by kinetic energy) gives +0.75. The harvesting figure e₃₁,f²/ε is up to 10.0 GPa, with the normal along a, where the film's relative permittivity is 9.8.", "In size, the largest longitudinal d is 4.5 pC/N, along a. The largest voltage coefficient g of a plate with electrodes on its faces, which is d over the free crystal's permittivity, both along its normal, is 50.1 mV m/N, along a. The largest shear coefficient of any cut is 5.5 pC/N in size, with the field along (x, y, z) = (−0.85, 0.00, 0.53), and the shear in a plane that contains the field. The hydrostatic coefficient, which is the polarisation that an equal pressure on all sides gives, is 0.7 pC/N in size."]}, "run_times": {"this_property": ["r²SCAN DFPT Γ-point phonons, permittivity and Born charges with their ground state (16 atoms, 63 k-points, 63-point k-mesh for the density and further k-points of its own for the field's response): 81 s on 4 vCPUs (Intel Xeon 6975P-C).", "r²SCAN single point with Berry-phase polarisation, 5 runs (16 atoms, 5×5×5 k-mesh): 18 to 29 s each on 4 vCPUs, summing to 2.1 min.", "r²SCAN single point with Berry-phase polarisation, 4 runs (16 atoms, 5×5×5 k-mesh): 13 to 14 s each on 16 vCPUs (AMD EPYC), summing to 54 s.", "Together these used 28 vCPU-minutes."]}}